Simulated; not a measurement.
{"formula": "ScTi5Ru6", "space_group": "Immm", "property": "Mössbauer parameters", "of": {"nucleus": "99Ru"}, "method": {"name": "r²SCAN", "program": "dft", "known_error": "In our tests its isomer shifts missed 11 measured ones by 0.06 mm/s on average, of a range of 1.9."}, "notes": ["The parameters are for atoms at rest. Velocities are for the γ ray of 89.4 keV. The coupling is eQVzz, for the excited level's tabulated quadrupole moment Q of +231 mb (Stone, IAEA, INDC(NDS)-0833, 2021). A site's number counts its element's sites in the structure's order.", "The isomer shift is against Ru metal, from the density at the nucleus by a straight line that is fitted to the measured shifts of 11 sites. Four of those are complex ions, which we calculated in salts of our own choice. We haven't compared this nucleus's calculated couplings with measured ones."], "structure": {"cell": {"a": 4.365, "b": 6.176, "c": 13.092}, "sites": [["Sc", "2a", 0, 0, 0], ["Ti", "2d", 0.5, 0, 0.5], ["Ti", "4i", 0, 0, 0.3338], ["Ti", "4j", 0.5, 0, 0.1679], ["Ru", "4h", 0, 0.243, 0.5], ["Ru", "8l", 0, 0.2534, 0.1694]], "relaxed_in": "r²SCAN", "starting_structure": "a calculated one from the Alexandria database"}, "values": {"sites": {"Ru1": {"isomer_shift_mm_per_s": 0.0, "quadrupole_coupling_mm_per_s": 0.11, "Vzz_1e21_V_per_m2": 1.4, "asymmetry": 0.42, "Vzz_axis": "along a"}, "Ru2": {"isomer_shift_mm_per_s": 0.01, "quadrupole_coupling_mm_per_s": 0.09, "Vzz_1e21_V_per_m2": 1.22, "asymmetry": 0.3, "Vzz_axis": "at 14° to its shortest bond (to Ti)"}}, "mean_isomer_shift_mm_per_s": 0.01}, "ground_state": {"method": "r²SCAN", "program": "dft", "energy_above_hull_meV_per_atom": 4, "magnetic_order": "none"}, "notes_on_the_results": {"notes": ["At Ru1, a coarser mesh of k-points changes the quadrupole coupling by 0.01 mm/s.", "At Ru2, a coarser mesh of k-points changes the quadrupole coupling by 0.01 mm/s.", "By Löwdin's projections, Ru1's d orbitals hold 7.47 electrons, and dxy + dx²−y² − (dxz + dyz)/2 − dz² is −0.04, with z along the axis of Vzz; Ru2's d orbitals hold 7.45 electrons, and dxy + dx²−y² − (dxz + dyz)/2 − dz² is −0.03, with z along the axis of Vzz. These counts move charge from anions to cations, so they compare only between sites with like neighbours, and to about 0.03 electron. A positive imbalance makes Vzz more positive, but uneven p orbitals, which aren't counted, often outweigh it."]}, "run_times": {"this_property": ["r²SCAN single point with electric field gradients (12 atoms, 1,125 k-points): 19 s on 16 vCPUs (AMD EPYC).", "r²SCAN single point with electric field gradients (12 atoms, 480 k-points): 26 s on 4 vCPUs (AMD EPYC).", "r²SCAN single point (12 atoms, 480 k-points): 40 s on 4 vCPUs (AMD EPYC).", "Together these used 9.5 vCPU-minutes."]}}